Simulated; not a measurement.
{"formula": "C3H13CaO11P", "space_group": "P2_1", "property": "effective masses", "method": {"name": "r²SCAN+rVV10 without spin–orbit coupling or phonons, as the bare bands' conductivity masses, averaged over each edge's carriers at 300 K", "program": "The DFT code and BoltzTraP2 26.3.1", "known_error": "In our tests against HSE06 with spin–orbit coupling, r²SCAN's mean masses were 8% off for the electrons of 12 semiconductors and 13% off for the holes of nine, which were mostly too light."}, "notes": ["A carrier's mass is the harmonic mean over directions.", "The distance to the next band is the least at one k-point, among the states within 0.1 eV of the edge.", "A density-of-states mass gives the effective density of states at 300 K, and can lie under the conductivity mass where a band isn't parabolic.", "Values are capped at 50 mₑ. A heavier mass is only rough, and the interpolation's noise can make it far too light.", "Coordinates of k are in the reciprocal axes of the conventional cell.", "The remaining notes are on the crystal's structure and ground state.", "The gap in r²SCAN+rVV10 is typically 20 to 30% too narrow, by our tests."], "structure": {"cell": {"a": 5.695, "b": 7.644, "c": 12.307, "beta": 103.21}, "sites": [["Ca", "2a", 0.2468, 0.0012, 0.2205], ["H", "2a", 0.0641, 0.8261, 0.8083], ["H", "2a", 0.0606, 0.8107, 0.397], ["H", "2a", 0.0536, 0.803, 0.0003], ["H", "2a", 0.1488, 0.4184, 0.6755], ["H", "2a", 0.1403, 0.4389, 0.9937], ["H", "2a", 0.1004, 0.1892, 0.4208], ["H", "2a", 0.1323, 0.1551, 0.7335], ["H", "2a", 0.2371, 0.6759, 0.8581], ["H", "2a", 0.251, 0.5082, 0.3911], ["H", "2a", 0.4275, 0.2624, 0.0801], ["H", "2a", 0.4265, 0.0221, 0.5848], ["H", "2a", 0.4648, 0.2879, 0.5262], ["H", "2a", 0.4681, 0.081, 0.0258], ["C", "2a", 0.3307, 0.6795, 0.585], ["C", "2a", 0.4146, 0.4433, 0.3796], ["C", "2a", 0.4421, 0.2658, 0.4362], ["P", "2a", 0.4939, 0.0597, 0.8058], ["O", "2a", 0.0018, 0.8818, 0.0521], ["O", "2a", 0.016, 0.3371, 0.6817], ["O", "2a", 0.0673, 0.7138, 0.8457], ["O", "2a", 0.131, 0.7395, 0.5323], ["O", "2a", 0.2108, 0.0403, 0.7614], ["O", "2a", 0.2456, 0.1546, 0.3929], ["O", "2a", 0.3599, 0.5585, 0.6558], ["O", "2a", 0.394, 0.4157, 0.2626], ["O", "2a", 0.4319, 0.7394, 0.2188], ["O", "2a", 0.434, 0.4907, 0.0764], ["O", "2a", 0.4557, 0.1373, 0.0968]], "relaxed_in": "r²SCAN+rVV10", "starting_structure": "a measured one from the Crystallography Open Database"}, "values": {"electron_mass_mₑ": 2.0, "electron_masses_by_direction_mₑ": {"along b": 1.4, "at 22° from the normal to the bc plane": 2.1, "along [10−1]": 3.8}, "electron_density_of_states_mass_mₑ": 1.7, "effective_density_of_conduction_states_at_300_K_per_cm3": 5.5e+19, "conduction_bottom_at": "Γ", "distance_to_the_next_conduction_band_eV": 0.11, "hole_mass_mₑ": 2.7, "hole_masses_by_direction_mₑ": {"along a": 1.0, "along b": 7.1, "normal to the ab plane": "over 50"}, "hole_density_of_states_mass_mₑ": 4.1, "effective_density_of_valence_states_at_300_K_per_cm3": 2.1e+20, "valence_top_at": "zone-boundary point k = (0.5, 0, −0.5)", "distance_to_the_next_valence_band_eV": 0.0}, "ground_state": {"method": "r²SCAN+rVV10", "program": "dft", "energy_above_hull_meV_per_atom": 74, "magnetic_order": "none"}, "notes_on_the_results": {"notes": ["Holes, whose edge lies at the zone-boundary point k = (0.5, 0, −0.5): 1.03 mₑ along a, 7.11 along b and 2800 normal to the ab plane, with a harmonic mean of 2.69. Their density-of-states mass, with all bands and valleys, is 4.08 mₑ. At the edge's own wavevector, the next band lies 0.11 eV lower. Among the states within 0.1 eV of the edge, that vertical distance falls to zero."]}, "run_times": {"this_property": ["r²SCAN+rVV10 single point with band energies, 5 runs (58 atoms, 24 k-points): from 29 s (bands at 38 k-points) to 2.2 min (bands at 320 k-points) on 16 vCPUs (AMD EPYC), summing to 7.5 min.", "BoltzTraP2, band interpolation and Boltzmann transport (58 atoms, 5 bands, 480 irreducible k-points): 3 s on 4 vCPUs (AMD EPYC).", "Together these used 2.0 vCPU-hours."]}}